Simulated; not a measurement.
{"formula": "CoFeTi4S8", "space_group": "P-1", "property": "orbital make-up of the electronic states", "method": {"name": "r²SCAN, with Löwdin's projections of the states", "program": "our DFT code", "known_error": "In our tests on 61 crystals, our DFT code and VASP agreed within 0.05 eV on a centre and 1 point on a share nine times in ten, but another choice of orbitals often changes a share by 10 to 60% of itself, and typically moves a centre by 0.1 eV, or by 0.3 for an early metal's d and 0.7 for a metal's p."}, "notes": ["Our DFT code projects the states on free atoms' orbitals, made orthogonal by Löwdin's method, and our own script averages over energy, so counts and shares are approximate.", "A shell's centre is the mean energy of the middle 80% of its filled states, over all its element's atoms, and its marks are the means around their 10% and 90% points. Its count includes its share of the bonds, so a formally empty shell has one too.", "Energies are from the Fermi level, and states are counted down to −12 eV, or −17 for Ti 3d and S 3p. A shell may have gaps between its marks, so its centre is a mean and needn't be a level. Weight in a distant band can pull a mark far out, and the centre too.", "Densities of states are of both spins, and are converged to about 5%, except beside narrow peaks and in dips. Those at the Fermi level are averaged over about 0.1 eV, so beside a steep edge they take in its tail.", "The rest of the states lies in shells that aren't named, such as most elements' outer s, or in no orbital, as between the atoms. Most metals' empty p shells aren't projected on, so their neighbours' counts and shares take in part of that weight.", "The remaining notes are on the crystal's structure and ground state.", "Without a U, r²SCAN can turn an insulating sulfide or selenide with moments into a metal, as r²SCAN did GaV₄S₈ in our tests, though most such metals had no gap in HSE06 either.", "r²SCAN can give a metal moments that are too large, or that the real one lacks, and can choose the wrong order."], "structure": {"cell": {"a": 5.959, "b": 6.676, "c": 6.845, "alpha": 75.15, "beta": 90.02, "gamma": 63.37}, "sites": [["Co", "1a", 0, 0, 0], ["Fe", "1b", 0, 0, 0.5], ["Ti", "2i", 0.2693, 0.4902, 0.6276], ["Ti", "2i", 0.2674, 0.4907, 0.1269], ["S", "2i", 0.0375, 0.2553, 0.688], ["S", "2i", 0.0377, 0.2542, 0.1848], ["S", "2i", 0.4498, 0.7588, 0.5603], ["S", "2i", 0.4476, 0.759, 0.0602]], "relaxed_in": "r²SCAN", "starting_structure": "a calculated one from the Materials Project"}, "values": {"filled_shells": {"Co 3d": {"electrons_per_atom": 7.7, "centre_eV": -2.27, "lower_mark_eV": -5.0, "upper_mark_eV": -1.0}, "Fe 3d": {"electrons_per_atom": 6.5, "centre_eV": -3.01, "lower_mark_eV": -5.4, "upper_mark_eV": -0.5}, "Ti 3d": {"electrons_per_atom": 2.8, "centre_eV": -3.33, "lower_mark_eV": null, "upper_mark_eV": -0.4}, "S 3p": {"electrons_per_atom": 4.7, "centre_eV": -4.35, "lower_mark_eV": -6.3, "upper_mark_eV": -2.2}}, "states_at_the_fermi_level_per_eV_per_atom": 0.4, "mean_states_per_eV_per_atom_in_ranges_from_the_fermi_level": {"−1.5 to 0 eV": 0.46, "−0.3 to 0 eV": 0.35, "0 to 0.3 eV": 0.53, "0 to 1.5 eV": 0.85}, "shares_at_the_fermi_level_percent": {"Ti 3d": 70, "S 3p": 11, "Fe 3d": 8, "Co 3d": 6, "the rest": 4}, "states_at_the_fermi_level_per_eV_per_atom_of_its_element": {"Co 3d": 0.33, "Fe 3d": 0.47, "Ti 3d": 0.97, "S 3p": 0.078}}, "ground_state": {"method": "r²SCAN", "program": "our DFT code", "energy_above_hull_meV_per_atom": 11, "magnetic_order": "ferrimagnetic"}, "notes_on_the_results": {"notes": ["Part of Ti 3d lies far down, among the s bands, which pull its lower mark down to −8.4 eV, so that isn't given as a value.", "Within 1.5 eV of the Fermi level the density of states, per eV and atom and averaged over about 0.1 eV, is highest (1.20) at +1.40 eV. Within 1.5 eV of the Fermi level it is lowest (0.31) at −0.60 eV."]}, "run_times": {"this_property": ["Our DFT code, r²SCAN single point with density of states (14 atoms, 252 k-points, 1,560-point k-mesh for the density of states, spin-polarised): 3.2 min on 16 vCPUs (AMD EPYC)."]}}